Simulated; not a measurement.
{"formula": "Ba2GaBi3", "space_group": "Pmm2", "property": "electric field gradients and quadrupole couplings", "method": {"name": "r²SCAN+rVV10", "program": "dft", "known_error": "In our tests on 74 crystals, 83 quadrupole couplings of various elements lay typically 10% from the measured ones, and within 25% four times in five, though small ones can be far off."}, "notes": ["The gradients are for atoms at rest. Vzz is the tensor's principal value of largest size. A coupling is the size of eQVzz/h, for the isotope's tabulated quadrupole moment Q (Stone, IAEA, INDC(NDS)-0833, 2021, and for Bi arXiv:2503.19488). A site's number counts its element's sites in the structure's order. The gradients are calculated with harder PAW data than usual, which can change the gradients at elements other than Bi by about a tenth.", "Spin–orbit coupling is left out, which can move the gradients at and beside Bi. In our tests it moved some heavy elements' by next to nothing, and Bi's in Bi₂Se₃ by over half."], "caution": "Some of these results are doubtful; see the notes after them.", "structure": {"cell": {"a": 4.837, "b": 4.977, "c": 9.258}, "sites": [["Ba", "1a", 0, 0, 0], ["Ba", "1b", 0, 0.5, 0.4917], ["Ga", "1c", 0.5, 0, 0.6674], ["Bi", "1c", 0.5, 0, 0.3661], ["Bi", "1d", 0.5, 0.5, 0.1447], ["Bi", "1d", 0.5, 0.5, 0.807]], "relaxed_in": "r²SCAN+rVV10", "starting_structure": "a calculated one from the Alexandria database"}, "values": {"sites": {"Ba1": {"Vzz_1e21_V_per_m2": 2.45, "asymmetry": 0.06, "isotope": "137Ba", "quadrupole_coupling_size_MHz": 14.0, "highest_NQR_line_MHz": 6.99}, "Ba2": {"Vzz_1e21_V_per_m2": -2.8, "asymmetry": 0.89, "isotope": "137Ba", "quadrupole_coupling_size_MHz": 16.0, "highest_NQR_line_MHz": 9.0}, "Ga": {"Vzz_1e21_V_per_m2": -4.54, "asymmetry": 0.89, "isotope": "69Ga", "quadrupole_coupling_size_MHz": 18.8, "highest_NQR_line_MHz": 10.5}, "Bi1": {"Vzz_1e21_V_per_m2": -57.4, "asymmetry": 0.48, "Vzz_axis": "along a", "isotope": "209Bi", "quadrupole_coupling_size_MHz": 586, "highest_NQR_line_MHz": 95.8}, "Bi2": {"Vzz_1e21_V_per_m2": -84.2, "asymmetry": 0.93, "Vzz_axis": "along a", "isotope": "209Bi", "quadrupole_coupling_size_MHz": 859, "highest_NQR_line_MHz": 133}, "Bi3": {"Vzz_1e21_V_per_m2": -50.0, "asymmetry": 0.33, "Vzz_axis": "along a", "isotope": "209Bi", "quadrupole_coupling_size_MHz": 510, "highest_NQR_line_MHz": 84.2}}}, "ground_state": {"method": "r²SCAN+rVV10", "program": "dft", "energy_above_hull_meV_per_atom": 102, "magnetic_order": "none"}, "notes_on_the_results": {"notes": ["By Löwdin's projections, Bi1's p orbital along the axis of Vzz holds 1.33 electrons, and the two across it 1.03 each on average; Bi2's p orbital along the axis of Vzz holds 1.40 electrons, and the two across it 0.99 each on average; Bi3's p orbital along the axis of Vzz holds 1.33 electrons, and the two across it 1.03 each on average. These counts move charge from anions to cations, so they compare only between sites with like neighbours, and to about 0.03 electron. In our tests such counts followed large changes of a gradient, but not always those of about 10%.", "At Ba1, Ba2 and Ga, a coarser mesh of k-points may change the gradient by up to a quarter, or by 0.04 × 10²¹ V/m² where it is small.", "Where the asymmetry is near 1, Vzz's sign and axis say little."]}, "run_times": {"this_property": ["r²SCAN+rVV10 single point with electric field gradients, 2 runs (6 atoms, 800 eV cutoff): 32 s (810 k-points) and 93 s (1,728 k-points) on 16 vCPUs (AMD EPYC).", "r²SCAN+rVV10 single point (6 atoms, 392 k-points): 31 s on 4 vCPUs (AMD EPYC).", "Together these used 35 vCPU-minutes."]}}